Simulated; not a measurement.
{"formula": "HfNb2Ga", "space_group": "Cmcm", "property": "electric field gradients and quadrupole couplings", "method": {"name": "r²SCAN", "program": "dft", "known_error": "In our tests on 74 crystals, 83 quadrupole couplings of various elements lay typically 10% from the measured ones, and within 25% four times in five, though small ones can be far off."}, "notes": ["The gradients are for atoms at rest. Vzz is the tensor's principal value of largest size. A coupling is the size of eQVzz/h, for the isotope's tabulated quadrupole moment Q (Stone, IAEA, INDC(NDS)-0833, 2021). A site's number counts its element's sites in the structure's order.", "Spin–orbit coupling is left out, which can move the gradients at and beside Hf. In our tests it moved some heavy elements' by next to nothing, and Bi's in Bi₂Se₃ by over half."], "caution": "Some of these results are doubtful; see the notes after them.", "structure": {"cell": {"a": 3.483, "b": 20.004, "c": 4.216}, "sites": [["Hf", "4c", 0, 0.1958, 0.25], ["Nb", "4c", 0, 0.5659, 0.25], ["Nb", "4c", 0, 0.9433, 0.25], ["Ga", "4c", 0, 0.3357, 0.25]], "relaxed_in": "r²SCAN", "starting_structure": "a calculated one from the Alexandria database"}, "values": {"sites": {"Hf": {"Vzz_1e21_V_per_m2": 14.8, "asymmetry": 0.11, "isotope": "177Hf", "quadrupole_coupling_size_MHz": 1206, "highest_NQR_line_MHz": 258}, "Nb1": {"Vzz_1e21_V_per_m2": -5.73, "asymmetry": 0.36, "isotope": "93Nb", "quadrupole_coupling_size_MHz": 44.3, "highest_NQR_line_MHz": 7.31}, "Nb2": {"Vzz_1e21_V_per_m2": 7.65, "asymmetry": 0.57, "isotope": "93Nb", "quadrupole_coupling_size_MHz": 59.2, "highest_NQR_line_MHz": 9.6}, "Ga": {"Vzz_1e21_V_per_m2": 5.14, "asymmetry": 0.33, "Vzz_axis": "along a", "isotope": "69Ga", "quadrupole_coupling_size_MHz": 21.2, "highest_NQR_line_MHz": 10.8}}}, "ground_state": {"method": "r²SCAN", "program": "dft", "energy_above_hull_meV_per_atom": 41, "magnetic_order": "none"}, "notes_on_the_results": {"notes": ["By Löwdin's projections, Ga's p orbital along the axis of Vzz holds 0.78 electrons, and the two across it 0.92 each on average. These counts move charge from anions to cations, so they compare only between sites with like neighbours, and to about 0.03 electron. In our tests an imbalance of under 0.2 electron followed the gradient poorly.", "At Hf, Nb1 and Nb2, a coarser mesh of k-points may change the gradient by up to a quarter, or by 0.04 × 10²¹ V/m² where it is small.", "The remaining notes are on the crystal's structure and ground state.", "The crystal's relaxation moved far from the starting structure."]}, "run_times": {"this_property": ["r²SCAN single point with electric field gradients, 2 runs (8 atoms): 17 s (1,404 k-points) and 29 s (2,750 k-points) on 16 vCPUs (AMD EPYC).", "r²SCAN single point (8 atoms, 640 k-points): 37 s on 4 vCPUs (AMD EPYC).", "Together these used 15 vCPU-minutes."]}}